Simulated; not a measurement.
{"formula": "Y3NbPd12", "space_group": "P4/mmm", "property": "relaxed structure and formation energy", "method": {"name": "r²SCAN", "program": "dft", "known_error": "On alloys and other crystals with few anions or none in our tests, it missed measured formation enthalpies by 0.05 eV per atom and volumes by 1.5% on average. Its competing phases and elements may have used any of our builds. Put on one zero, their energies agreed within 0.13 meV per atom in nine of ten, but about one magnetic run in fifty ended in another state."}, "notes": ["A learned potential took the relaxation's first steps, and DFT finished it. No distortion of lower symmetry was looked for, except any that an order of spins or orbitals brings, so the crystal may be unstable against one.", "The hull is built from a list of measured and predicted phases of these elements, in the same method. Most of those were relaxed by a learned potential and then loosely by DFT, which in a few left the potential's cell as it was.", "In our tests the cohesive energies of 22 transition metals missed by 0.4 eV per atom on average, and a compound carries its elements' errors in proportion.", "The states at the Fermi level are averaged over about 0.1 eV.", "A label such as Y1 counts that element's sites, in the structure's order.", "The formation energy is relative to hcp Y (ferromagnetic in r²SCAN, unlike the real metal; the moments lower that metal by about 40 meV per Y atom), bcc Nb and fcc Pd (ferromagnetic in r²SCAN, unlike the real metal; the moments lower that metal by about 10 meV per Pd atom).", "Our list of phases has no other structure of this formula, so none was compared."], "values": {"formation_energy_eV_per_atom": -0.78, "energy_above_hull_meV_per_atom": 0, "cohesive_energy_eV_per_atom": 5.03, "band_gap_eV": 0.0, "states_at_fermi_level_per_eV_per_atom": 0.18, "unenhanced_sommerfeld_coefficient_mJ_per_K2_per_mol_of_atoms": 0.42, "density_g_per_cm3": 10.2, "volume_Å3_per_atom": 16.65, "magnetic_order": "none", "dimensions_of_bonding": 3, "is_polar": false, "nearest_neighbours_Å": {"Nb–Pd": 2.74, "Pd–Pd": 2.74, "Y–Pd": 2.85}, "neighbours": {"Y1 and Y2": "12 Pd at 2.85 to 2.98 Å [cuboctahedron]", "Nb": "12 Pd (8 at 2.74 and 4 at 2.86 Å) [cuboctahedron]", "Pd1, Pd3 and Pd4": "4 Y at 2.85 to 2.90 Å and 8 Pd at 2.86 to 2.92 Å [cuboctahedron]", "Pd2": "8 Pd at 2.74 Å and 4 Nb at 2.86 Å [cuboctahedron]", "Pd5": "2 Nb at 2.74 Å, 8 Pd (2 at 2.74, 4 at 2.86 and 2 at 2.91 Å) and 2 Y at 2.98 Å [cuboctahedron]"}, "lowest_mixture_of_other_formulas": [{"formula": "Y2NbPd9", "space_group": "P4/mmm", "share_of_atoms": 0.75, "formation_energy_eV_per_atom": -0.745, "structure_is_from": "Alexandria"}, {"formula": "YPd3", "space_group": "Pm-3m", "share_of_atoms": 0.25, "formation_energy_eV_per_atom": -0.883, "structure_is_from": "the Materials Project"}], "energy_above_that_mixture_meV_per_atom": 0}, "structure": {"cell": {"a": 4.048, "c": 16.255}, "sites": [["Y", "1a", 0, 0, 0], ["Y", "2g", 0, 0, 0.2514], ["Nb", "1b", 0, 0, 0.5], ["Pd", "1c", 0.5, 0.5, 0], ["Pd", "1d", 0.5, 0.5, 0.5], ["Pd", "2h", 0.5, 0.5, 0.2576], ["Pd", "4i", 0, 0.5, 0.128], ["Pd", "4i", 0, 0.5, 0.386]], "relaxed_in": "r²SCAN", "before_relaxation": {"source": "a calculated one from the Alexandria database", "space_group": "P4/mmm", "cell": {"a": 4.092, "c": 16.367}, "sites": [["Y", "1a", 0, 0, 0], ["Y", "2g", 0, 0, 0.2511], ["Nb", "1b", 0, 0, 0.5], ["Pd", "1c", 0.5, 0.5, 0], ["Pd", "1d", 0.5, 0.5, 0.5], ["Pd", "2h", 0.5, 0.5, 0.2573], ["Pd", "4i", 0, 0.5, 0.128], ["Pd", "4i", 0, 0.5, 0.3858]]}}, "notes_on_the_results": {"notes": ["No lower state came from starting with parallel or opposed spins."]}, "run_times": {"relaxation_and_ground_state": ["The learned potential PET-MAD, first guess at the structure, which DFT may not use (16 atoms): 15 s on 4 vCPUs (AMD EPYC).", "r²SCAN single point, 5 runs (16 atoms): from 18 s (32 k-points, spin-polarised) to 36 s (144 k-points, spin-polarised, light settings) on 4 vCPUs (Intel Xeon), summing to 2.4 min.", "r²SCAN single point, 4 runs: from 15 s (16 atoms, 768 k-points) to 24 s (32 atoms, 72 k-points, spin-polarised, light settings) on 16 vCPUs, summing to 71 s.", "r²SCAN relaxation, 2 runs (16 atoms): 18 s (243 k-points, 5 steps) and 33 s (768 k-points, 4 steps) on 16 vCPUs.", "r²SCAN single point with band energies (16 atoms, 196 k-points, bands at 103 k-points): 50 s on 16 vCPUs (Intel Xeon).", "Together these used 56 vCPU-minutes."]}}